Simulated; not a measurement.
{"formula": "Ba2AgPuO6", "space_group": "C2/m", "property": "refractive index and optical absorption", "method": {"name": "r²SCAN by independent particles, moved to HSE06's gap, without excitons, local fields, phonons or spin–orbit coupling", "program": "dft", "known_error": "We have no test on magnets, and in our tests on 54 other crystals with direct gaps over 1.2 eV, it missed the refractive index measured below the gap by 3% on average."}, "notes": ["In a magnet one shift for all transitions is crude, and those within an ion's own shell, which colour many such crystals, are missing. With Pu, spin–orbit coupling could lower the edge by anything from almost nothing to about 1.2 eV, and no value from this spectrum is corrected for that. If p, d or f levels of Pu form a band edge, spin–orbit coupling mixes them, which can brighten a weak or forbidden transition, though not one that parity forbids. r²SCAN misplaces the f levels of Pu, so the transitions from or to them are unreliable.", "Spin–orbit coupling, which is left out, splits a partly filled f shell, and may change the gap and this spectrum markedly.", "The onsets share the error of HSE06's gap. We have no test on such magnets, and in our tests on four magnetic dioxides of actinides HSE06 missed the measured gap by 0.3 eV on average.", "The remaining notes are on the crystal's structure and ground state.", "A partly filled 5f shell has several states in r²SCAN, and a calculation can end in one that is up to 0.1 eV per atom above the lowest, with another gap and another ranking of the magnetic orders.", "r²SCAN puts the filled 5f levels of plutonium too high and the empty ones too low, so the real gap may be much wider than r²SCAN's, as it was by 1.5 to 2 eV in our tests of three dioxides.", "With spin–orbit coupling a gap in r²SCAN is usually too narrow, so it needn't be nearer the real one than the gap without.", "r²SCAN can choose the wrong magnetic order, or give one to a crystal that really has none."], "caution": "The crystal's structure or ground state is in some doubt; see the notes after the results.", "structure": {"cell": {"a": 10.542, "b": 6.021, "c": 6.195, "beta": 125.52}, "sites": [["Ag", "2a", 0, 0, 0], ["Ba", "4i", 0.2516, 0, 0.7466], ["Pu", "2d", 0, 0.5, 0.5], ["O", "4i", 0.2729, 0, 0.1992], ["O", "8j", 0.0407, 0.2663, 0.3153]], "relaxed_in": "r²SCAN", "starting_structure": "a calculated one from the Alexandria database"}, "values": {"refractive_index_at_long_wavelengths": 2.42, "electronic_permittivity": 5.87, "refractive_index_at_589_nm": 2.73, "refractive_index_at_589_nm_by_polarisation": {"nearly perpendicular to the ac plane": 2.72, "at 15° from a": 2.73, "at 21° from c": 2.74}, "birefringence_at_long_wavelengths": 0.029, "birefringence_at_589_nm": 0.017, "abbe_number": null, "onset_of_direct_absorption_at_1_per_μm_eV": 2.36, "onset_above_band_gap_eV": 0.06, "onset_of_direct_absorption_at_10_per_μm_eV": 2.47, "direct_absorption_at_589_nm_per_μm": 0, "efficiency_of_an_ideal_solar_cell_0.5_μm_thick_by_direct_absorption_percent": 15.2}, "ground_state": {"method": "r²SCAN", "program": "dft", "energy_above_hull_meV_per_atom": 0, "magnetic_order": "antiferromagnetic"}, "notes_on_the_results": {"notes": ["Every transition is moved up by 0.97 eV, which makes the least direct gap 2.30 eV, as in HSE06. That is also its band gap.", "The transition across r²SCAN's least direct gap is weak: its Kane energy 2|p|²/m is 0.08 eV, as a mean over polarisations. The first transition at that point whose mean Kane energy is 1 eV or more lies 0.96 eV higher.", "The polarisations' onsets lie close together: their spread, from where one reaches 1 per μm to where all do, is 0.06 eV.", "Up to 9 eV, the mean ε₂, smoothed by 0.1 eV, has 5 peaks, of which the lowest in energy and the most prominent are 2.7 at 2.7 eV, 9.2 at 3.5 eV, 3.5 at 6.3 eV and 3.6 at 8.1 eV.", "The mean index rises by 0.2317 from 656 to 486 nm, for an Abbe number of 7.5, which doesn't count, since the crystal absorbs at or near those wavelengths.", "Sunlight (AM1.5G) offers 9.0 mA/cm² above the band gap of 2.30 eV, of which a film 500 nm thick on a mirror, with no reflection at its front, absorbs 8.2. With only the radiative loss of a perfect absorber with that gap, a film's efficiency would be 15.2%.", "The remaining notes are on the crystal's structure and ground state.", "The ground state's moments on plutonium are the spins alone, without the orbital moments that spin–orbit coupling brings. The real moments on plutonium, and their order, may be quite different, or they may vanish."]}, "run_times": {"this_property": ["HSE06 single point with band energies, 2 runs (20 atoms, 24 k-points, bands at 6 k-points, spin-polarised): 9.0 to 15 min each on 16 vCPUs (Intel Xeon).", "PBEsol+U single point, 2 runs (20 atoms, 8 k-points, spin-polarised): 24 to 44 s each on 4 vCPUs (Intel Xeon).", "PBEsol+U search for the lowest filling of the orbitals (20 atoms, 8 k-points, spin-polarised, light settings): 2.8 min on 4 vCPUs (Intel Xeon).", "r²SCAN single point with independent-particle optics, 2 runs (20 atoms, 108 k-points, spin-polarised): 80 s (1 k-point for the optics, 71 empty bands) and 44 min (110 empty bands, k·p interpolation between the k-points) on 16 vCPUs (Intel Xeon).", "Together these used 19 vCPU-hours."]}}